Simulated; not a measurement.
{"material": "amorphous SiO₂/largely crystalline HfO₂ with an oxide layer of Po, at 3.6×10¹⁴ cations/cm²", "family": "thinner and thicker dipole layers between amorphous silica and largely crystalline hafnia", "design": {"dopant": "Po", "codopant": null, "share": 50, "cations": 4}, "added_cations_1e14_per_cm2": {"Po": 3.63}, "method": "Learned potentials made this structure. NEP89 quenched the two films, and PET-MAD relaxed them, and then, with every mass set to 25 u, melted the middle of the stack at 5000 K, held it at 3200 K for 4.5 ps, cooled it to 1400 K in 9 ps and then to 100 K, and relaxed it. r²SCAN at 500 eV (PAW, Γ point, dipole correction) then relaxed it for up to 12 steps, towards 0.12 eV/Å. Atoms tagged 0 stayed where the potentials put them, and those tagged 2 moved as one body. The undoped stacks' and crystalline oxides' values were calculated beforehand in the DFT code, with the same PAW files. A threshold shift is the vacuum step of a blank, which is the same stack with a layer of HfO₂, less this stack's. The blank's layer has as many cations as this one. What HSE06 adds to the blank is taken from a blank with eight. No cell was tested for whether bonds still join the silica to the hafnia.", "check_against_measurements": "At this dose the method failed its check. With La, Al and Y, mean shifts from the blank were 0.165 V off, where predicting no shift gives 0.166, though the three came out in the measured order. From the stack with no layer, which wasn't the check's zero, they were 0.05 V off. The measured values were interpolated or scaled from other doses, and the other elements and quantities are unchecked at this one. No measured shift was compared for Po.", "limits": "There is no silicon channel, gate metal or fixed charge, and the layer was put at the interface by hand. The potentials have no explicit long-range electrostatics. PET-MAD's energies favour large dipoles more than r²SCAN's do, so it probably exaggerates differences between layers. The slab's free faces can set its gap. The melt's height is fixed by an assumed volume for each oxide, which the added thickness mostly repeats.", "note": "This is one small glass. Its step scatters from glass to glass by 0.6 to 1.2 V, depending on the layer, so only the mean of many is a prediction. A state's shares are as the DFT code divides it among the atoms, and another division would give other shares.", "zero_of_the_shifts": "The blank only adds HfO₂ to HfO₂, which should shift nothing, yet its vacuum step lies 0.21 ± 0.05 V from that of the stack with no layer, for an unknown cause. So the zero of these shifts is unsure by about that much, and those from the blank were mostly more negative than the measured ones.", "threshold_shift_of_all_cells_V": {"mean": -0.795, "standard_error": 0.072, "cells": 125, "mean_from_the_stack_with_no_layer": -0.567}, "r2SCAN": {"vacuum_step_hafnia_less_silica_eV": -0.437, "slab_gap_eV": 2.411, "highest_filled_state_shares": {"O": 0.83, "Si": 0.0, "Hf": 0.05, "Po": 0.12}, "lowest_empty_state_shares": {"O": 0.42, "Si": 0.05, "Hf": 0.01, "Po": 0.52}, "threshold_shift_V": -1.401, "largest_force_left_eV_per_angstrom": 0.577, "dopants": {"Po": {"effective_coordination_number": 4.01, "oxygen_bond_angstrom": 2.103, "share_of_its_oxygens_on_Si": 0.31, "share_of_its_oxygens_on_Hf": 0.69}}, "Si_O_Si_bridges": 43, "oxygens_on_one_Si": 10, "O_O_bonds": 0}, "structure_from_the_learned_potentials": {"cell_angstrom": [10.5, 10.5, 28.0], "elements": "O Si Si O O Si Si O O Si O O O O O O Si Si O O O O O Si O O O O O Si O O Si Si Si O O O O O Si O Si O O Si O Si O O O O O O Si Si Si O Si O Si O O O O O Si Si Si O O O O O O O Hf O O Hf Hf O Hf O Hf O O Hf O O O Hf O O Hf O Hf O O Hf O O O O Hf O O O Hf Hf O O O Hf O Hf O Hf O O O Hf O Hf O Hf O O O Hf O O Hf O O Hf O Hf O O O Hf O O O Po O Po O O O Po O Po O O", "tags": "011101101001001000001100111100000101100011010011010001100011010011011000122121121211212112122221111211222212211222212111211221121211122122112122111111111111", "positions_angstrom": [[3.617, 1.126, 7.364], [0.086, 2.444, 13.056], [8.464, 0.542, 11.946], [8.263, 0.879, 10.352], [2.63, 7.328, 5.538], [6.738, 4.838, 10.88], [1.625, 1.138, 10.748], [6.095, 4.151, 5.774], [7.464, 9.742, 15.196], [1.507, 3.139, 6.16], [9.418, 0.23, 5.991], [1.946, 8.171, 10.017], [2.141, 4.634, 5.921], [0.182, 6.115, 5.983], [6.1, 3.435, 10.254], [10.441, 2.784, 5.828], [6.279, 2.517, 5.965], [1.749, 6.162, 6.314], [7.219, 9.412, 6.843], [8.988, 1.961, 7.914], [4.378, 8.502, 10.935], [9.159, 1.908, 12.512], [2.459, 2.173, 5.264], [8.832, 9.543, 6.944], [6.473, 1.024, 17.178], [2.434, 8.048, 12.66], [5.903, 6.243, 10.615], [2.279, 10.311, 11.393], [9.32, 8.074, 6.548], [2.61, 7.685, 8.633], [4.846, 8.746, 6.304], [6.202, 2.205, 7.564], [6.778, 5.261, 6.765], [6.815, 9.38, 13.797], [9.443, 6.507, 6.919], [0.322, 1.041, 9.806], [2.25, 10.052, 15.129], [1.699, 2.822, 7.755], [9.465, 6.393, 8.551], [7.808, 2.2, 5.513], [9.062, 8.177, 12.318], [6.718, 4.629, 12.489], [3.26, 8.761, 6.081], [8.937, 7.527, 10.845], [5.09, 1.649, 5.248], [9.194, 1.832, 6.29], [2.845, 1.752, 9.888], [2.787, 8.783, 11.274], [9.324, 9.931, 8.443], [8.281, 5.001, 10.427], [3.969, 6.852, 8.947], [2.619, 8.9, 7.559], [6.53, 4.688, 8.265], [1.3, 2.152, 11.976], [1.56, 1.016, 15.296], [3.077, 2.262, 8.391], [6.088, 8.315, 7.21], [6.265, 6.781, 6.72], [9.394, 6.143, 10.14], [0.311, 5.682, 10.841], [3.602, 1.123, 5.733], [4.63, 0.942, 13.722], [8.343, 5.433, 6.42], [1.749, 6.509, 7.921], [7.095, 0.102, 12.69], [9.484, 9.746, 12.133], [5.746, 3.326, 8.642], [9.341, 0.889, 9.134], [5.126, 7.472, 9.9], [5.972, 8.356, 8.843], [3.092, 10.142, 5.231], [4.138, 3.494, 8.491], [4.026, 9.589, 18.877], [0.182, 7.94, 20.746], [0.231, 9.691, 22.701], [1.153, 0.998, 16.895], [1.597, 9.689, 21.226], [10.13, 7.285, 13.221], [8.962, 1.002, 17.069], [6.846, 2.683, 21.244], [10.322, 7.957, 18.575], [5.435, 0.938, 20.756], [7.795, 2.671, 17.54], [0.179, 4.035, 13.376], [9.438, 4.434, 22.336], [1.24, 8.118, 17.164], [8.29, 9.687, 22.766], [10.358, 4.413, 18.608], [3.792, 4.354, 17.067], [7.957, 4.432, 20.958], [4.079, 2.723, 18.951], [6.846, 6.184, 21.244], [3.033, 9.688, 22.76], [8.292, 6.187, 22.766], [1.597, 2.688, 21.223], [6.572, 9.677, 19.032], [5.257, 7.976, 18.604], [2.998, 6.492, 14.644], [7.633, 8.106, 13.073], [6.849, 9.685, 21.24], [1.305, 9.838, 19.077], [0.376, 1.433, 14.305], [5.476, 2.683, 22.717], [5.43, 4.432, 20.758], [1.596, 6.19, 21.226], [2.712, 7.94, 20.942], [5.331, 3.77, 14.69], [7.96, 7.935, 20.953], [9.436, 7.936, 22.336], [5.198, 4.457, 18.646], [6.566, 6.183, 19.086], [5.432, 7.928, 20.757], [8.29, 2.682, 22.769], [9.438, 0.936, 22.335], [5.477, 6.181, 22.717], [2.57, 9.708, 17.464], [0.18, 4.438, 20.744], [5.164, 0.914, 18.656], [9.288, 6.167, 18.823], [6.498, 7.867, 17.1], [0.233, 2.689, 22.702], [2.66, 2.722, 17.504], [6.573, 2.686, 19.161], [4.179, 4.437, 22.338], [5.475, 9.685, 22.707], [3.467, 8.408, 14.572], [1.312, 6.129, 19.006], [2.714, 0.937, 20.94], [8.982, 4.342, 17.101], [4.179, 7.936, 22.338], [4.049, 6.299, 18.638], [3.84, 8.329, 16.584], [10.329, 0.927, 18.613], [2.71, 4.441, 20.942], [0.232, 6.187, 22.702], [7.774, 9.7, 17.196], [0.185, 0.943, 20.744], [4.18, 0.936, 22.337], [3.659, 0.947, 17.245], [1.317, 2.62, 19.048], [7.963, 0.935, 20.949], [7.812, 6.16, 17.322], [3.034, 2.688, 22.753], [3.033, 6.19, 22.757], [9.259, 2.661, 18.988], [2.491, 6.098, 17.172], [1.235, 4.317, 17.083], [3.936, 2.692, 13.621], [9.265, 9.699, 18.791], [7.543, 5.858, 15.197], [2.585, 2.329, 15.259], [5.954, 5.678, 14.103], [6.521, 4.361, 17.209], [1.064, 5.92, 12.772], [8.963, 7.912, 17.039], [5.298, 8.747, 13.909]]}, "structure_after_r2SCAN": {"cell_angstrom": [10.5, 10.5, 28.0], "elements": "O Si Si O O Si Si O O Si O O O O O O Si Si O O O O O Si O O O O O Si O O Si Si Si O O O O O Si O Si O O Si O Si O O O O O O Si Si Si O Si O Si O O O O O Si Si Si O O O O O O O Hf O O Hf Hf O Hf O Hf O O Hf O O O Hf O O Hf O Hf O O Hf O O O O Hf O O O Hf Hf O O O Hf O Hf O Hf O O O Hf O Hf O Hf O O O Hf O O Hf O O Hf O Hf O O O Hf O O O Po O Po O O O Po O Po O O", "tags": "011101101001001000001100111100000101100011010011010001100011010011011000122121121211212112122221111211222212211222212111211221121211122122112122111111111111", "positions_angstrom": [[3.617, 1.126, 7.364], [-0.044, 2.512, 12.985], [8.375, 0.548, 11.928], [8.227, 0.881, 10.325], [2.63, 7.328, 5.538], [6.632, 4.858, 10.997], [1.57, 1.198, 10.73], [6.095, 4.151, 5.774], [7.373, 9.677, 15.007], [1.507, 3.139, 6.16], [9.418, 0.23, 5.991], [1.921, 8.22, 9.984], [2.141, 4.634, 5.921], [0.182, 6.115, 5.983], [6.089, 3.45, 10.252], [10.441, 2.784, 5.828], [6.279, 2.517, 5.965], [1.749, 6.162, 6.314], [7.219, 9.412, 6.843], [8.988, 1.961, 7.914], [4.363, 8.637, 10.829], [9.004, 1.962, 12.488], [2.459, 2.173, 5.264], [8.832, 9.543, 6.944], [6.435, 1.002, 16.952], [2.498, 8.072, 12.556], [5.833, 6.27, 10.642], [2.234, 10.38, 11.412], [9.32, 8.074, 6.548], [2.61, 7.685, 8.633], [4.846, 8.746, 6.304], [6.202, 2.205, 7.564], [6.778, 5.261, 6.765], [6.744, 9.174, 13.644], [9.443, 6.507, 6.919], [0.304, 1.042, 9.761], [2.092, 9.963, 14.93], [1.699, 2.822, 7.755], [9.465, 6.393, 8.551], [7.808, 2.2, 5.513], [9.16, 8.224, 12.27], [6.354, 4.566, 12.56], [3.26, 8.761, 6.081], [9.117, 7.628, 10.774], [5.09, 1.649, 5.248], [9.194, 1.832, 6.29], [2.826, 1.765, 9.888], [2.779, 8.863, 11.204], [9.324, 9.931, 8.443], [8.189, 5.131, 10.588], [3.969, 6.852, 8.947], [2.619, 8.9, 7.559], [6.53, 4.688, 8.265], [1.172, 2.231, 11.907], [1.502, 0.961, 15.05], [3.077, 2.262, 8.391], [6.088, 8.315, 7.21], [6.265, 6.781, 6.72], [9.384, 6.155, 10.151], [0.284, 5.619, 10.818], [3.602, 1.123, 5.733], [4.581, -0.032, 14.119], [8.343, 5.433, 6.42], [1.749, 6.509, 7.921], [6.958, 0.022, 12.569], [9.477, 9.832, 12.153], [5.746, 3.326, 8.642], [9.316, 0.885, 9.127], [5.112, 7.496, 9.905], [5.972, 8.356, 8.843], [3.092, 10.142, 5.231], [4.138, 3.494, 8.491], [3.965, 9.605, 18.629], [0.105, 7.953, 20.467], [0.154, 9.704, 22.422], [1.145, 1.055, 16.656], [1.52, 9.702, 20.947], [10.243, 7.341, 13.168], [8.928, 1.008, 16.786], [6.768, 2.696, 20.966], [10.29, 7.962, 18.336], [5.357, 0.95, 20.477], [7.773, 2.641, 17.247], [0.056, 4.098, 13.343], [9.36, 4.447, 22.058], [1.232, 8.074, 16.937], [8.212, 9.7, 22.488], [10.311, 4.426, 18.35], [3.754, 4.348, 16.685], [7.88, 4.446, 20.679], [3.992, 2.765, 18.667], [6.768, 6.197, 20.965], [2.955, 9.7, 22.482], [8.214, 6.2, 22.487], [1.519, 2.702, 20.945], [6.5, 9.673, 18.766], [5.173, 7.965, 18.333], [2.583, 6.586, 14.599], [7.72, 8.059, 12.932], [6.772, 9.698, 20.961], [1.242, 9.85, 18.8], [0.25, 1.476, 14.21], [5.398, 2.696, 22.438], [5.353, 4.445, 20.479], [1.518, 6.202, 20.947], [2.634, 7.953, 20.663], [5.695, 2.81, 14.664], [7.883, 7.948, 20.674], [9.358, 7.949, 22.057], [5.108, 4.488, 18.345], [6.519, 6.126, 18.781], [5.354, 7.941, 20.479], [8.213, 2.696, 22.491], [9.361, 0.949, 22.056], [5.399, 6.194, 22.438], [2.519, 9.717, 17.225], [0.103, 4.451, 20.466], [5.094, 0.925, 18.388], [9.239, 6.194, 18.563], [6.451, 7.847, 16.853], [0.156, 2.702, 22.423], [2.604, 2.745, 17.221], [6.504, 2.791, 18.819], [4.102, 4.45, 22.06], [5.398, 9.698, 22.428], [3.501, 8.441, 14.385], [1.234, 6.131, 18.754], [2.637, 0.95, 20.661], [8.872, 4.35, 16.891], [4.102, 7.949, 22.06], [3.988, 6.278, 18.357], [3.806, 8.289, 16.404], [10.282, 0.942, 18.357], [2.633, 4.454, 20.664], [0.154, 6.2, 22.424], [7.72, 9.711, 16.986], [0.108, 0.956, 20.466], [4.103, 0.949, 22.058], [3.62, 0.96, 16.974], [1.258, 2.641, 18.772], [7.885, 0.948, 20.671], [7.821, 6.243, 17.053], [2.956, 2.701, 22.474], [2.956, 6.203, 22.479], [9.192, 2.649, 18.714], [2.405, 6.132, 16.862], [1.166, 4.312, 16.797], [4.386, 1.799, 13.592], [9.212, 9.717, 18.545], [7.619, 5.801, 14.948], [2.667, 2.148, 14.819], [5.878, 5.023, 14.56], [6.352, 4.445, 16.71], [1.052, 5.896, 12.743], [8.95, 7.944, 16.774], [5.379, 8.228, 13.731]]}, "run_times": ["melt and quench of 2 cells with the learned potential PET-MAD, 64 runs (156 atoms): 1,996 to 5,693 s each on 4 vCPUs (AMD EPYC, Intel Xeon).", "r²SCAN relaxation, 128 runs (156 atoms): 351 to 2,498 s each on 16 vCPUs (AMD EPYC, Intel Xeon).", "HSE06 single point, 4 runs (156 atoms): 860 to 1,402 s each on 16 vCPUs (AMD EPYC, Intel Xeon)."]}